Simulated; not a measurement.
{"fragment": "SiH2Cl2", "formula": "SiH2Cl2", "face": "Mo(321)", "about": "Part of a network of reactions for the thermal atomic layer deposition of Mo on itself. The slab was cut from the crystal at rev-vdW-DF2's lattice (a = 3.149 Å), and is 8.2 Å thick, with its lowest 45% of atoms held. It has narrow (110) terraces, between close-packed steps. In rev-vdW-DF2's tests of this slab with Cl, CO and an adatom, a finer k-mesh than the energies' moved an energy of adsorption by up to 0.02 eV (0.9%), a wider cell (where the site was the same) by 0.010 eV (0.5%), and more held layers by 0.007 eV (0.4%), where the percentages are of those energies' mean size.", "method": "Plane-wave PAW DFT. rev-vdW-DF2 made the structures and vibrations, from starts that learned potentials proposed, and r²SCAN+rVV10, optB88-vdW and RPBE are single points on those structures. optB88-vdW is close kin to rev-vdW-DF2, so their agreement shows little, and RPBE has no dispersion, so it binds large fragments too weakly. A star marks what is adsorbed. Each fragment is alone in its cell on a clean face, where a film that grows is crowded and rough. Energies are electronic, with no zero-point energy unless they say so. The slab is Mo66, with its lowest 30 atoms held, in a cell of 1.11 nm² by 25 Å, with a dipole correction. Its k-mesh is 2×2 shifted for structures and 3×3 for energies, which are extrapolated from a Gaussian smearing of 0.2 eV. Each energy had a search for lower electronic states. rev-vdW-DF2's also tested for a magnet, and the other methods have spin only where it found one. Free molecules and solids were relaxed in rev-vdW-DF2 too, in cells and meshes of their own, and each method has one cutoff for them and the slab. Atoms count as bonded within 1.22 times the sum of their covalent radii plus 0.1 Å, and hollows of different stacking aren't told apart. Wavenumbers are with the slab held still, so by the reduced mass the stretch of a bond to one of its atoms is too low, by up to about half where that atom is much the lighter.", "search": "The learned potential PET-MAD relaxed 112 starts, which were made by bringing the free molecule down onto the face, so a form that lies behind a barrier isn't among them. It then tried 64 changes to the lowest. Another learned potential relaxed 144 more starts. DFT relaxed 5 of the proposed structures.", "known_errors": ["Against 9 binding energies of H, O and small molecules on Ru, Rh and Ir, derived from measurements, the mean absolute error was 0.33 eV (29% of the mean size) in rev-vdW-DF2, 0.49 (43%) in r²SCAN+rVV10, 0.33 (29%) in optB88-vdW and 0.29 (25%) in RPBE. In rev-vdW-DF2, all of them were too strong. RPBE's error is mostly that of NH₃ and two alkanes, which it binds too weakly or not at all. In rev-vdW-DF2, 7 differences between them of over 0.2 eV (0.61 on average) were 25% off, and 100% had the right sign. So rev-vdW-DF2 missed our pass mark (0.2 eV and 25%, with differences under 50% off and 85% right in sign). Trends between faces are barely tested. No measured case had a halogen, a precursor or a large ligand, or was on Mo or a compound.", "A random 75 early fragments were searched again, about three times as hard and from another seed. In rev-vdW-DF2 that found a state over 0.1 eV lower (3% of a mean formation energy) in 6 of them, by at most 0.8 eV. The larger ones among them had had about 50 to 65 starts on PET-MAD, where later ones have 112."], "first_starts_that_became_something_else_on_PET-MAD": {"SiH* + 2 Cl* + H*": 42, "SiCl* + Cl* + 2 H*": 20, "SiHCl* + Cl* + H*": 19, "SiHCl2* + H*": 9, "others": 8}, "adsorption_energy_eV": {"reaction": "SiH2Cl2(g) → SiH2Cl2*", "rev-vdW-DF2": -0.83, "r²SCAN+rVV10": -0.97, "optB88-vdW": -0.87, "RPBE": 0.06, "range": "1.03 eV, 151% of their mean size (0.14 eV without RPBE)", "signs": "differ, but only by RPBE's"}, "formation_energy_eV": {"reaction": "2 HCl(g) + SiH4(g) → SiH2Cl2* + 2 H2(g)", "rev-vdW-DF2": -2.42, "r²SCAN+rVV10": -2.63, "optB88-vdW": -2.51, "RPBE": -1.36, "range": "1.27 eV, 57% of their mean size (0.21 eV without RPBE)", "signs": "agree"}, "desorption": {"about": "Whole, by detailed balance with an ideal gas, assuming that every collision sticks with no barrier, on 15 sites a nm². It may react sooner. The adsorbate's atoms vibrate harmonically on a rigid slab, with imaginary modes and those under 50 cm⁻¹ raised to that, which understates the entropy of what is loosely bound.", "°C": [200, 300, 400], "rev-vdW-DF2_zero_point_change_on_adsorbing_eV": -0.01, "free_energy_of_adsorption_at_10_Pa_eV": {"rev-vdW-DF2": [0.36, 0.6, 0.84], "r²SCAN+rVV10": [0.22, 0.46, 0.7], "optB88-vdW": [0.33, 0.56, 0.8]}, "log10_rate_constant_per_s": {"rev-vdW-DF2": [7.8, 9.2, 10.1], "r²SCAN+rVV10": [6.3, 7.9, 9.1], "optB88-vdW": [7.4, 8.8, 9.8], "range": [1.5, 1.3, 1.0]}, "unbound_at_this_structure_or_too_weakly_bound_for_a_rate_in": ["RPBE"]}, "in_rev-vdW-DF2": {"bonded": "Cl to 1 Mo (×2)", "bonds_to_the_slab_Å": {"Cl1–Mo(s)": [2.67], "Cl5–Mo(s)": [2.66]}, "own_bonds_Å": {"Cl1–Si2": 2.1, "Si2–H3": 1.49, "Si2–H4": 1.49, "Si2–Cl5": 2.1}, "bader_charge_e": -0.12, "bader_charges_e": {"Cl1": -0.76, "Si2": 2.65, "H3": -0.62, "H4": -0.62, "Cl5": -0.76}, "work_function_eV": {"clean": 4.45, "with_it": 3.77}, "d_band_centre_of_the_bonded_atoms_when_clean_eV": -0.15, "largest_move_of_a_slab_atom_Å": 0.12, "wavenumbers_cm-1": "31 33 48 86 123 123 173 437 476 516 624 764 813 2100 2181", "poses_and_their_eV_above_it_on_the_structures_mesh": [["Cl to 1 Mo (×2)", 0.0], ["Cl to 1 Mo (×2)", 0.16]], "structure_Å": "Cl1 0.00 0.00 2.61; Si2 -0.46 2.03 2.86; H3 -0.25 2.32 4.31; H4 0.27 2.85 1.86; Cl5 -2.53 2.19 2.52; Mo(s) -0.55 -0.59 0.07; Mo(s) -2.61 1.31 0.02"}, "doubts": ["Some of these results are doubtful; see the notes after them."], "notes_on_the_results": {"doubts": ["In DFT 3 of its 5 starts didn't stay whole, and the lowest of those became SiH* + 2 Cl* + H*, so this minimum may be a high and short-lived one, whose energy is no guide to how strongly the face binds it."]}, "run_times": ["a search for a fragment's poses with the learned potential PET-MAD (71 atoms): 873 s on 16 vCPUs (Intel Xeon).", "relaxations with a learned potential, and not DFT (71 atoms): 41 s on one shared H100.", "rev-vdW-DF2 relaxation of a slab, 6 runs (66 to 71 atoms): 29 to 747 s each on 16 vCPUs (AMD EPYC, Intel Xeon).", "rev-vdW-DF2 single point on a slab, with a search for lower electronic states, 3 runs (66 to 71 atoms): 16 to 827 s each on 16 vCPUs (AMD EPYC, Intel Xeon).", "r²SCAN+rVV10 single point on a slab, with a search for lower electronic states, 2 runs (66 to 71 atoms): 117 to 159 s each on 16 vCPUs (AMD EPYC).", "optB88-vdW single point on a slab, with a search for lower electronic states, 2 runs (66 to 71 atoms): 36 to 152 s each on 16 vCPUs (AMD EPYC, Intel Xeon).", "RPBE single point on a slab, with a search for lower electronic states, 2 runs (66 to 71 atoms): 34 to 109 s each on 16 vCPUs (AMD EPYC, Intel Xeon).", "rev-vdW-DF2 force constants of an adsorbate by finite differences in the DFT code (71 atoms): 554 s on 16 vCPUs (Intel Xeon)."]}